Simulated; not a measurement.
{"formula": "Au3Sn2Ge2", "space_group": "C2/m", "property": "electric field gradients and quadrupole couplings", "method": {"name": "r²SCAN", "program": "dft", "known_error": "These runs use's own PAW data, which differ from the ground state's."}, "notes": ["The gradients are for atoms at rest. Vzz is the tensor's principal value of largest size. A coupling is the size of eQVzz/h, for the isotope's tabulated quadrupole moment Q (Stone, IAEA, INDC(NDS)-0833, 2021). A site's number counts its element's sites in the structure's order.", "Spin–orbit coupling is left out, which can move the gradients at and beside Au and Sn. In our tests it moved some heavy elements' by next to nothing, and Bi's in Bi₂Se₃ by over half."], "caution": "Some of these results are doubtful; see the notes after them.", "structure": {"cell": {"a": 12.19, "b": 3.947, "c": 7.566, "beta": 122.82}, "sites": [["Au", "2a", 0, 0, 0], ["Au", "4i", 0.1455, 0, 0.625], ["Sn", "4i", 0.4014, 0, 0.6684], ["Ge", "4i", 0.2278, 0, 0.084]], "relaxed_in": "r²SCAN", "starting_structure": "a calculated one from the Alexandria database"}, "values": {"sites": {"Au1": {"Vzz_1e21_V_per_m2": -38.5, "asymmetry": 0.02, "Vzz_axis": "towards a neighbouring Ge", "isotope": "197Au", "quadrupole_coupling_size_MHz": 509, "highest_NQR_line_MHz": 254}, "Au2": {"Vzz_1e21_V_per_m2": 7.44, "asymmetry": 0.48, "Vzz_axis": "at 88° to its shortest bond (to Ge)", "isotope": "197Au", "quadrupole_coupling_size_MHz": 98.4, "highest_NQR_line_MHz": 51.0}, "Sn": {"Vzz_1e21_V_per_m2": 13.5, "asymmetry": 0.31}, "Ge": {"Vzz_1e21_V_per_m2": 10.5, "asymmetry": 0.65, "isotope": "73Ge", "quadrupole_coupling_size_MHz": 49.8, "highest_NQR_line_MHz": 8.01}}}, "ground_state": {"method": "r²SCAN", "program": "dft", "energy_above_hull_meV_per_atom": 111, "magnetic_order": "none"}, "notes_on_the_results": {"notes": ["By Löwdin's projections in the DFT code, Au1's d orbitals hold 9.57 electrons, and dxy + dx²−y² − (dxz + dyz)/2 − dz² is +0.10, with z along the axis of Vzz; Au2's d orbitals hold 9.62 electrons, and dxy + dx²−y² − (dxz + dyz)/2 − dz² is −0.05, with z along the axis of Vzz. These counts move charge from anions to cations, so they compare only between sites with like neighbours, and to about 0.03 electron. A positive imbalance makes Vzz more positive, but uneven p orbitals, which aren't counted, often outweigh it.", "The gradient at Au1 and Au2 is less sure than the known error says. Those of linear gold(I) were 11 to 38% too small, and those of square-planar gold(III) up to 1.9 mm/s off, most of all where the measured one is near zero.", "At Sn and Ge, a coarser mesh of k-points may change the gradient by up to a quarter, or by 0.04 × 10²¹ V/m² where it is small."]}, "run_times": {"this_property": ["r²SCAN single point with electric field gradients (7 atoms, 2,673 k-points): 21 s on 16 vCPUs (AMD EPYC).", "r²SCAN single point with electric field gradients on a coarser k-mesh as a check (7 atoms, 1,344 k-points): 59 s on 4 vCPUs (Intel Xeon).", "r²SCAN single point (7 atoms, 640 k-points): 13 s on 16 vCPUs (AMD EPYC).", "Together these used 13 vCPU-minutes."]}}